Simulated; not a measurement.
{"formula": "Ba2La2Se5", "space_group": "Cmce", "property": "large polarons", "method": {"name": "r²SCAN+rVV10, by Fröhlich's model and Feynman's solution of it, from the band masses, the Born charges and the vibrations at Γ, with the response to a field in r²SCAN", "program": "dft", "known_error": "In our tests on six simple semiconductors and halides, the electrons' coupling lay within 20% of the value that follows from measurements in five (listed by Devreese, arXiv:cond-mat/0004497) and was half of it in CuCl (whose measured phonon we took from memory), and holes, edges of d or f bands and compounds of Pb, Bi or Po weren't tested."}, "notes": ["Spin–orbit coupling is left out. Where an edge is made of the levels of Se, other than s levels, it can change that carrier's mass severalfold, and the other values change with the mass.", "Masses are in electron masses, at the polar phonons' energy from each band edge, and α is the Fröhlich coupling. The model leaves out short-range forces, which can trap a carrier whatever its α.", "Here k is in the reciprocal vectors of the cell that is given.", "The remaining notes are on the crystal's structure and ground state.", "The gap in r²SCAN+rVV10 is typically 20 to 30% too narrow, by our tests."], "values": {"electron_frohlich_coupling": 2.33, "electron_polaron_binding_meV": 54, "electron_polaron_mass_m_e": 1.5, "hole_frohlich_coupling": null, "hole_polaron_binding_meV": null, "hole_polaron_mass_m_e": null, "mean_longitudinal_polar_phonon_meV": 23}, "structure": {"cell": {"a": 15.768, "b": 8.296, "c": 8.306}, "sites": [["Ba", "8d", 0.2, 0, 0], ["La", "8f", 0, 0.1594, 0.3401], ["Se", "4a", 0, 0, 0], ["Se", "16g", 0.1266, 0.1526, 0.6508]], "relaxed_in": "r²SCAN+rVV10", "starting_structure": "a calculated one from the Alexandria database"}, "ground_state": {"method": "r²SCAN+rVV10", "program": "dft", "energy_above_hull_meV_per_atom": 6, "magnetic_order": "none"}, "notes_on_the_results": {"notes": ["ε∞ is 6.48 and ε₀ is 17.2, and 1/ε∞ − 1/ε₀, as a mean over directions, is 0.0957. The longitudinal polar modes that screen most lie between 17 and 26 meV.", "Electrons, at the zone-boundary point k = (1, 0, 0): the conductivity mass is 0.85, and α uses ⟨√m⟩² = 0.98. Summed over the polar modes, α is 2.33, and with a mean phonon of 23 meV the length √(ħ/2mω) is 13.1 Å. The polaron is bound by 54.4 meV, and its mass is 1.5. With the band's anisotropy, the coupling is taken to add to the polaron's mass as α = 2.80 would in a round band. By direction and band, the masses run from about 0.54 to 3.7 or more, so one mass stands for them only roughly.", "Holes, at Γ: the conductivity mass is 0.63, and α uses ⟨√m⟩² = 0.80. Summed over the polar modes, α is 2.10, and with a mean phonon of 23 meV the length √(ħ/2mω) is 14.5 Å. The polaron is bound by 48.9 meV, and its mass is 1.1. With the band's anisotropy, the coupling is taken to add to the polaron's mass as α = 2.80 would in a round band. By direction and band, the masses run from about 0.26 to 2.2 or more, so one mass stands for them only roughly. None of these numbers for the holes counts as a value, since in r²SCAN+rVV10 another valley at the zone-boundary point k = (1, 0, 0), or a flat stretch of the band, lies within 0.05 eV of their edge, and the model leaves that out."]}, "run_times": {"this_property": ["r²SCAN+rVV10 finite-difference Γ-point phonons with their ground state (18 atoms, 36 k-points): 3.9 min on 16 vCPUs (Intel Xeon).", "r²SCAN DFPT permittivity and Born charges with their ground state (18 atoms, 36 k-points, further k-points of its own for the field's response): 3.3 min on 16 vCPUs (Intel Xeon).", "r²SCAN+rVV10 single point with band energies, 4 runs (18 atoms, 3×3×3 k-mesh): from 11 s to 13 s (both of those: bands at 56 k-points) on 16 vCPUs, summing to 47 s.", "Together these used 2.1 vCPU-hours."]}}